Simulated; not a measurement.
{"formula": "Cs4RbBr5", "space_group": "I4/mmm", "property": "Bader charges", "method": {"name": "r²SCAN+rVV10, with Bader's analysis of the density", "program": "our DFT code", "known_error": "In our tests on over 100 crystals, our DFT code's and VASP's mean charges of an element differed by 0.01 e in the median, and by about 0.3 e at most, in perchlorates, where our DFT code's match a calculation with all the electrons."}, "notes": ["A Bader charge is not an oxidation state: in a salt it's usually smaller, and in an alloy it also counts how the atoms share the space.", "Our own script averages the atoms' charges, and gives any maximum of the density on a bond between two like atoms of a non-metal or metalloid to those atoms.", "The remaining notes are on the crystal's structure and ground state.", "The gap of a halide in r²SCAN+rVV10 is typically 25 to 35% too narrow, by our tests."], "values": {"mean_charges_e": {"Cs": 0.83, "Rb": 0.85, "Br": -0.84}, "mean_basin_volumes_Å3": {"Cs": 40.6, "Rb": 31.6, "Br": 48.8}}, "structure": {"cell": {"a": 5.064, "c": 35.738}, "sites": [["Cs", "4e", 0, 0, 0.1987], ["Cs", "4e", 0, 0, 0.4008], ["Rb", "2a", 0, 0, 0], ["Br", "2b", 0, 0, 0.5], ["Br", "4e", 0, 0, 0.0967], ["Br", "4e", 0, 0, 0.2997]], "relaxed_in": "r²SCAN+rVV10", "starting_structure": "a calculated one from the Alexandria database"}, "ground_state": {"method": "r²SCAN+rVV10", "program": "our DFT code", "energy_above_hull_meV_per_atom": 40, "magnetic_order": "none"}, "notes_on_the_results": {"notes": ["The basins leave out 4% of the cell, where the density is under 0.001 electrons per bohr³."]}, "run_times": {"this_property": ["Our DFT code, r²SCAN+rVV10 single point with Bader charges (10 atoms, 128 k-points): 41 s on 4 vCPUs (Intel Xeon)."]}}